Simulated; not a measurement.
{"formula": "Ba3SnTeS4", "space_group": "Cmcm", "property": "band gap", "method": {"name": "HSE06, without phonons or spin–orbit coupling, but for the values that name the coupling", "program": "dft", "known_error": "In our tests on 150 semiconductors to which it gave 1 to 4 eV, HSE06 missed the measured gap by 0.3 eV on average, and was up to about 1 eV too narrow in ionic ones."}, "notes": ["The change that spin–orbit coupling makes to the gap is from HSE06 made self-consistent with it.", "In our tests on 16 gaps under 4 eV, HSE06 with the coupling was 0.2 eV narrower than measured on average, and it can be 1 eV narrower in an ionic crystal.", "Coordinates of k are in the reciprocal axes of the conventional cell."], "values": {"band_gap_eV": 2.76, "gap_type": "indirect", "valence_top_at": "Γ", "conduction_bottom_at": "zone-boundary point k = (0, 1, 0)", "least_direct_gap_eV": 2.79, "least_direct_gap_at": "Γ", "band_gap_with_spin_orbit_eV": 2.6, "least_direct_gap_with_spin_orbit_eV": 2.64}, "structure": {"cell": {"a": 6.968, "b": 16.442, "c": 9.795}, "sites": [["Ba", "4c", 0, 0.0498, 0.25], ["Ba", "8f", 0, 0.3456, 0.0164], ["Sn", "4c", 0, 0.8162, 0.25], ["Te", "4c", 0, 0.504, 0.25], ["S", "8f", 0, 0.1068, 0.5475], ["S", "8g", 0.2264, 0.2313, 0.25]], "relaxed_in": "r²SCAN+rVV10", "starting_structure": "a calculated one from the Open Quantum Materials Database"}, "ground_state": {"method": "r²SCAN+rVV10", "program": "dft", "energy_above_hull_meV_per_atom": 10, "band_gap_eV": 2.22, "band_gap_with_spin_orbit_eV": 2.09, "magnetic_order": "none"}, "run_times": {"this_property": ["HSE06 single point (18 atoms, 32 k-points): 29 s on 32 vCPUs (AMD EPYC).", "HSE06 single point with band energies (18 atoms, 6 k-points, bands at 1 k-point): 21 s on 16 vCPUs (AMD EPYC).", "HSE06+SOC single point with band energies (18 atoms, 6 k-points, bands at 1 k-point): 68 s on 32 vCPUs (AMD EPYC).", "Together these used 57 vCPU-minutes."]}}